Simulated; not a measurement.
{"formula": "MgCuAs2", "space_group": "Fmmm", "property": "Bader charges", "method": {"name": "r²SCAN, with Bader's analysis of the density", "program": "our DFT code", "known_error": "In our tests on over 100 crystals, our DFT code's and VASP's mean charges of an element differed by 0.01 e in the median, and by about 0.3 e at most, in perchlorates, where our DFT code's match a calculation with all the electrons."}, "notes": ["Sites are numbered by element in the order of the structure's list, and are given only where an element's atoms differ by 0.05 e or more.", "A Bader charge is not an oxidation state: in a salt it's usually smaller, and in an alloy it also counts how the atoms share the space.", "Our own script averages the atoms' charges, and gives any maximum of the density on a bond between two like atoms of a non-metal or metalloid to those atoms.", "Electrons between the atoms, as in an electride, count as an atom's unless the density has a maximum there."], "structure": {"cell": {"a": 5.319, "b": 5.638, "c": 19.252}, "sites": [["Mg", "8i", 0, 0, 0.1336], ["Cu", "8f", 0.25, 0.25, 0.25], ["As", "8h", 0, 0.2149, 0], ["As", "8i", 0, 0, 0.3329]], "relaxed_in": "r²SCAN", "starting_structure": "a calculated one from the Alexandria database"}, "values": {"mean_charges_e": {"Mg": 1.64, "Cu": 0.02, "As": -0.83}, "charges_of_unlike_sites_e": {"As1": -0.43, "As2": -1.23}, "mean_basin_volumes_Å3": {"Mg": 6.3, "Cu": 13.5, "As": 26.2}}, "ground_state": {"method": "r²SCAN", "program": "our DFT code", "energy_above_hull_meV_per_atom": 130, "magnetic_order": "none"}, "run_times": {"this_property": ["Our DFT code, r²SCAN single point with Bader charges (8 atoms, 675 k-points): 43 s on 4 vCPUs (Intel Xeon)."]}}